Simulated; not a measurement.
{"formula": "Na2PdCl6", "space_group": "R-3", "property": "refractive index and optical absorption", "method": {"name": "r²SCAN+rVV10 by independent particles, moved to HSE06's gap, without excitons, local fields, phonons or spin–orbit coupling", "program": "dft", "known_error": "In our tests on 54 crystals with direct gaps over 1.2 eV, it missed the refractive index measured below the gap by 3% on average, while Abbe numbers were about a quarter too high, and absorption near the edge was often only half the measured."}, "notes": ["Local fields would lower the index and the absorption most for light polarised perpendicular to its layers. In our tests on four layered semiconductors, that index less the one within the layers was 0.2 to 0.6 too high, so a large birefringence may be half the real one, and a small one many times too small or of the wrong sign.", "If this gap lies between the filled and the empty d levels of Pd, excitations within that shell can absorb light far below it.", "The onsets share the error of HSE06's gap. We have no test on such crystals, and in our tests on nine compounds of Pd, Pt or Ir without moments, none an oxide, fluoride or chloride, HSE06 missed the measured gap by 0.3 eV on average, either way.", "Coordinates of k are in the reciprocal axes of the conventional cell.", "The remaining notes are on the crystal's structure and ground state.", "In our tests on compounds of Rh, Ir, Pd, Pt or Au with oxygen or a halogen, the gap in r²SCAN+rVV10 was typically 30 to 50% narrower than HSE06's, which may itself be too wide."], "caution": "Some of these results are doubtful; see the notes after them.", "values": {"refractive_index_at_long_wavelengths": 2.13, "electronic_permittivity": 4.53, "refractive_index_at_589_nm": 2.35, "refractive_index_at_589_nm_by_polarisation": {"across c": 2.34, "along c": 2.37}, "birefringence_at_long_wavelengths": 0.015, "birefringence_at_589_nm": 0.029, "abbe_number": null, "onset_of_direct_absorption_at_1_per_μm_eV": 2.92, "onset_above_band_gap_eV": 0.39, "onset_of_direct_absorption_at_10_per_μm_eV": 3.04, "direct_absorption_at_589_nm_per_μm": 0, "efficiency_of_an_ideal_solar_cell_0.5_μm_thick_by_direct_absorption_percent": 5.0}, "structure": {"cell": {"a": 6.648, "c": 16.118}, "sites": [["Na", "6c", 0, 0, 0.2986], ["Pd", "3a", 0, 0, 0], ["Cl", "18f", 0.0224, 0.4106, 0.7496]], "relaxed_in": "r²SCAN+rVV10", "starting_structure": "a calculated one, made by putting other elements into a structure from the Materials Project or the Crystallography Open Database and relaxing it with the learned potential PET-OMat"}, "ground_state": {"method": "r²SCAN+rVV10", "program": "dft", "energy_above_hull_meV_per_atom": 12, "magnetic_order": "none"}, "notes_on_the_results": {"notes": ["Every transition is moved up by 1.02 eV, which makes the least direct gap 2.82 eV, as in HSE06. The band gap in HSE06 is 2.53 eV, and without phonons nothing is absorbed between the two.", "The transition across r²SCAN+rVV10's least direct gap, at the zone-boundary point k = (0, 0.5, 1), is forbidden or nearly so: its Kane energy 2|p|²/m is under 0.01 eV. The first transition at that point whose mean Kane energy is 1 eV or more lies 2.12 eV higher.", "The polarisations' onsets lie close together: their spread, from where one reaches 1 per μm to where all do, is 0.03 eV.", "Up to 10 eV, the mean ε₂, smoothed by 0.1 eV, has peaks of 9.3 at 3.4 eV and 6.1 at 5.3 eV.", "The mean index rises by 0.2596 from 656 to 486 nm, for an Abbe number of 5.2, which doesn't count, since with phonons the crystal would absorb some of that light across its indirect gap.", "Sunlight (AM1.5G) offers 5.8 mA/cm² above the band gap of 2.53 eV, of which a film 500 nm thick on a mirror, with no reflection at its front, absorbs 2.4 by direct transitions. With only the radiative loss of a perfect absorber with that gap, a film's efficiency would be 5.0%.", "The remaining notes are on the crystal's structure and ground state.", "The crystal lies 12 meV per atom above another structure of this formula, one from Alexandria in space group P2_1/c."]}, "run_times": {"this_property": ["HSE06 single point (9 atoms, 4×4×4 k-mesh): 12 s on 16 vCPUs (AMD EPYC).", "r²SCAN+rVV10 single point with independent-particle optics (9 atoms, 98 k-points, 83 bands, k·p interpolation between the k-points): 25 s on 4 vCPUs (Intel Xeon).", "r²SCAN+rVV10 single point with independent-particle optics (9 atoms, 98 k-points, 1 k-point for the optics, 21 empty bands): 15 s on 4 vCPUs (Intel Xeon).", "Together these used 5.9 vCPU-minutes."]}}